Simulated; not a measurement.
{"formula": "Rb2Te2O7", "space_group": "Pbam", "property": "spin–orbit splittings at the band edges", "method": {"name": "r²SCAN with spin–orbit coupling", "program": "dft", "known_error": "In our tests on 11 semiconductors with no atom heavier than tellurium, r²SCAN's split-off energies were typically 5% under the measured ones (in Carrier and Wei, arXiv:cond-mat/0403409), while its gaps are usually too narrow, and its spin splittings have had only one test against measurement (Sakano et al., arXiv:1205.3005)."}, "notes": ["The bands, and so the gap, were made self-consistent with spin–orbit coupling, with no atom moved.", "The crystal has an inversion, which with time reversal keeps every level twofold, so no band's spins are split.", "Coordinates of k are in the reciprocal axes of the conventional cell.", "The remaining notes are on the crystal's structure and ground state.", "The gap in r²SCAN is typically 20 to 30% too narrow, by our tests."], "structure": {"cell": {"a": 6.265, "b": 14.069, "c": 3.852}, "sites": [["Rb", "4g", 0.1433, 0.1801, 0], ["Te", "4h", 0.2148, 0.447, 0.5], ["O", "2b", 0, 0, 0.5], ["O", "4g", 0.2242, 0.4568, 0], ["O", "4h", 0.0982, 0.5772, 0.5], ["O", "4h", 0.2109, 0.822, 0.5]], "relaxed_in": "r²SCAN", "starting_structure": "a guess, made by putting other elements into another crystal's structure, and relaxing or resizing it with learned potentials"}, "values": {"r²SCAN_gap_without_the_coupling_eV": 1.55, "r²SCAN_gap_with_the_coupling_eV": 1.56, "valence_top_at": "near k = (0.5, 0.42, 0.5)", "conduction_bottom_at": "Γ", "valence_spin_splitting_meV": 0, "valence_spin_splitting_coefficient_α_eV_Å": 0, "conduction_spin_splitting_meV": 0, "conduction_spin_splitting_coefficient_α_eV_Å": 0}, "ground_state": {"method": "r²SCAN", "program": "dft", "energy_above_hull_meV_per_atom": 0, "magnetic_order": "none"}, "notes_on_the_results": {"notes": ["Without the coupling, neither edge is a threefold level that lies clear of the other bands, so no split-off energy is given."]}, "run_times": {"this_property": ["r²SCAN+SOC single point with band energies (22 atoms, 24 k-points, with a search for the band edges over many further k-points): 27 s on 16 vCPUs (Intel Xeon)."]}}